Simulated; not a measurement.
{"series": "On fluorinated wurtzite ZnO(10-10), with 11.9 F per nm², a compound of Al hands one CH₃ to one Zn atom, and leaves with one of the surface's halogen atoms", "what_changes": "the ligands that stay", "about": "These values are gathered from the members' own records, and the series may have further members that aren't given here. A pair of members is compared in the methods that have both. The methods disagree on it if two put it in opposite orders, each by more than any stated margin, and it's otherwise too close to tell if one is within that margin. Signs are counted likewise. A percentage is null where the mean size is within the margin. Agreement between methods doesn't show that they're right.", "quantities": [{"quantity": "the barrier from the lowest earlier minimum on the surface to the saddle, in eV", "methods_and_checks": ["A model of a step in thermal atomic layer etching. Materials and reagents are varied systematically, so this pair needn't be a known or workable etch. A star marks what is bound to the surface. Each gas is the one written molecule, though some would condense or form dimers, as those of Al and Ga do strongly. Plane-wave PAW DFT on slabs in the DFT code, with no zero-point terms. A learned potential proposed the structures, r²SCAN+rVV10 converged them, and any other method is a single point on those. This sort missed our check against the temperatures at which chlorosilanes begin to exchange Cl for F on fluoride powders, which tests only an order. Over 14 cases, the path's highest point over the free reagent in r²SCAN+rVV10 put 16 of 22 like pairs (73%) in the measured order, where the mark was 75% and chance gives 50%. No other reagent or sort of surface was tested. Si(CH₃)₄, which doesn't react, lay above SiCl₄ on 5 of the 5 fluorides that have both values, where the mark was 5 of 6. No single step's measured barrier was found. RPBE has no dispersion term, so can put a state that dispersion binds, as it does a large adsorbed molecule, far too high. The methods' agreement is therefore also counted without it. A search with twice the effort and another seed led DFT to a highest saddle or a product over 0.1 eV lower in 8 of 28 repeated cases (by up to 1.19 eV), and to another sort of outcome in 3. On bare oxides alone, it found a lower one in 4 of 7. "], "members": [{"member": "Al(CH₃)₃", "note": "No reliable value was found."}, {"member": "AlCl(CH₃)₂", "note": "F* + AlCl(CH₃)₂ → CH₃* + AlFCl(CH₃). Al goes to a bridging F of the same Zn atom. The Al–F bond is already made at the path's start, and its forming may have a barrier. In r²SCAN+rVV10 this path's own products lie 0.6 eV above the saddle. No path was converged up to one of its minima, so a higher saddle may lie there. In r²SCAN+rVV10 another proposed path, which wasn't followed, has a saddle 0.3 eV lower. It's on the prepared surface, which can rebuild to a lower form. Its own record lists a doubt.", "r²SCAN+rVV10": 1.1, "HSE06-D3(BJ)": 1.13, "rev-vdW-DF2": 0.99, "RPBE": 0.93}, {"member": "AlF(CH₃)₂", "note": "F* + AlF(CH₃)₂ → CH₃* + AlF₂(CH₃). Al goes to a bridging F of the same Zn atom. The Al–F bond is already made at the path's start, and its forming may have a barrier. In r²SCAN+rVV10 this path's own products lie 0.9 eV above the saddle. It's on the prepared surface, which can rebuild to a lower form. Its own record lists a doubt.", "r²SCAN+rVV10": 0.51, "HSE06-D3(BJ)": 0.64, "rev-vdW-DF2": 0.57, "RPBE": 0.87}], "agreement": {"margin": 0.03, "all methods but RPBE": {"on_each_member's_sign": {"agree": 2, "disagree": 0}, "on_each_pair's_order": {"agree": 1, "disagree": 0}}, "all methods": {"on_each_member's_sign": {"agree": 2, "disagree": 0}, "on_each_pair's_order": {"agree": 1, "disagree": 0}}, "HSE06-D3(BJ) against r²SCAN+rVV10": {"on_each_member's_sign": {"agree": 2, "disagree": 0}, "on_each_pair's_order": {"agree": 1, "disagree": 0}, "mean_difference": 0.08, "mean_absolute_difference_as_percent_of_the_mean_size": 9.9, "mean_absolute_difference_in_changes_between_members_as_percent_of_their_mean_size": 16.9}, "rev-vdW-DF2 against r²SCAN+rVV10": {"on_each_member's_sign": {"agree": 2, "disagree": 0}, "on_each_pair's_order": {"agree": 1, "disagree": 0}, "mean_difference": -0.025, "mean_absolute_difference_as_percent_of_the_mean_size": 10.6, "mean_absolute_difference_in_changes_between_members_as_percent_of_their_mean_size": 28.8}, "RPBE against r²SCAN+rVV10": {"on_each_member's_sign": {"agree": 2, "disagree": 0}, "on_each_pair's_order": {"agree": 1, "disagree": 0}, "mean_difference": 0.095, "mean_absolute_difference_as_percent_of_the_mean_size": 32.9, "mean_absolute_difference_in_changes_between_members_as_percent_of_their_mean_size": 89.8}}}, {"quantity": "the saddle's energy from the gas, in eV", "methods_and_checks": ["A model of a step in thermal atomic layer etching. Materials and reagents are varied systematically, so this pair needn't be a known or workable etch. A star marks what is bound to the surface. Each gas is the one written molecule, though some would condense or form dimers, as those of Al and Ga do strongly. Plane-wave PAW DFT on slabs in the DFT code, with no zero-point terms. A learned potential proposed the structures, r²SCAN+rVV10 converged them, and any other method is a single point on those. This sort missed our check against the temperatures at which chlorosilanes begin to exchange Cl for F on fluoride powders, which tests only an order. Over 14 cases, the path's highest point over the free reagent in r²SCAN+rVV10 put 16 of 22 like pairs (73%) in the measured order, where the mark was 75% and chance gives 50%. No other reagent or sort of surface was tested. Si(CH₃)₄, which doesn't react, lay above SiCl₄ on 5 of the 5 fluorides that have both values, where the mark was 5 of 6. No single step's measured barrier was found. RPBE has no dispersion term, so can put a state that dispersion binds, as it does a large adsorbed molecule, far too high. The methods' agreement is therefore also counted without it. A search with twice the effort and another seed led DFT to a highest saddle or a product over 0.1 eV lower in 8 of 28 repeated cases (by up to 1.19 eV), and to another sort of outcome in 3. On bare oxides alone, it found a lower one in 4 of 7. "], "members": [{"member": "Al(CH₃)₃", "note": "F* + Al(CH₃)₃ → CH₃* + AlF(CH₃)₂. Al goes to a bridging F of the same Zn atom. The Al–F bond is already made at the path's start, and its forming may have a barrier. In r²SCAN+rVV10 this path's own products lie 0.7 eV above the saddle. No path was converged up to one of its minima, so a higher saddle may lie there. It's on the prepared surface, which can rebuild to a lower form. Its own record lists a doubt. Its saddle is very loose, or another motion's.", "r²SCAN+rVV10": -1.18, "HSE06-D3(BJ)": -1.11, "rev-vdW-DF2": -0.97, "RPBE": -0.03}, {"member": "AlCl(CH₃)₂", "note": "F* + AlCl(CH₃)₂ → CH₃* + AlFCl(CH₃). Al goes to a bridging F of the same Zn atom. The Al–F bond is already made at the path's start, and its forming may have a barrier. In r²SCAN+rVV10 this path's own products lie 0.6 eV above the saddle. No path was converged up to one of its minima, so a higher saddle may lie there. In r²SCAN+rVV10 another proposed path, which wasn't followed, has a saddle 0.3 eV lower. It's on the prepared surface, which can rebuild to a lower form. Its own record lists a doubt.", "r²SCAN+rVV10": -0.94, "HSE06-D3(BJ)": -0.82, "rev-vdW-DF2": -0.7, "RPBE": 0.35}, {"member": "AlF(CH₃)₂", "note": "F* + AlF(CH₃)₂ → CH₃* + AlF₂(CH₃). Al goes to a bridging F of the same Zn atom. The Al–F bond is already made at the path's start, and its forming may have a barrier. In r²SCAN+rVV10 this path's own products lie 0.9 eV above the saddle. It's on the prepared surface, which can rebuild to a lower form. Its own record lists a doubt.", "r²SCAN+rVV10": -1.34, "HSE06-D3(BJ)": -1.05, "rev-vdW-DF2": -0.87, "RPBE": 0.38}], "agreement": {"margin": 0.03, "all methods but RPBE": {"on_each_member's_sign": {"agree": 3, "disagree": 0}, "on_each_pair's_order": {"agree": 2, "disagree": 1}}, "all methods": {"on_each_member's_sign": {"agree": 0, "disagree": 2, "too_close_to_tell": 1}, "on_each_pair's_order": {"agree": 1, "disagree": 1, "too_close_to_tell": 1}}, "HSE06-D3(BJ) against r²SCAN+rVV10": {"on_each_member's_sign": {"agree": 3, "disagree": 0}, "on_each_pair's_order": {"agree": 2, "disagree": 1}, "mean_difference": 0.16, "mean_absolute_difference_as_percent_of_the_mean_size": 13.9, "mean_absolute_difference_in_changes_between_members_as_percent_of_their_mean_size": 55.0}, "rev-vdW-DF2 against r²SCAN+rVV10": {"on_each_member's_sign": {"agree": 3, "disagree": 0}, "on_each_pair's_order": {"agree": 2, "disagree": 1}, "mean_difference": 0.307, "mean_absolute_difference_as_percent_of_the_mean_size": 26.6, "mean_absolute_difference_in_changes_between_members_as_percent_of_their_mean_size": 65.0}, "RPBE against r²SCAN+rVV10": {"on_each_member's_sign": {"agree": 0, "disagree": 2, "too_close_to_tell": 1}, "on_each_pair's_order": {"agree": 1, "disagree": 1, "too_close_to_tell": 1}, "mean_difference": 1.39, "mean_absolute_difference_as_percent_of_the_mean_size": 120.2, "mean_absolute_difference_in_changes_between_members_as_percent_of_their_mean_size": 142.5}}}, {"quantity": "the adsorption energy, in eV", "methods_and_checks": ["A model of a step in thermal atomic layer etching. Materials and reagents are varied systematically, so this pair needn't be a known or workable etch. A star marks what is bound to the surface. Each gas is the one written molecule, though some would condense or form dimers, as those of Al and Ga do strongly. Plane-wave PAW DFT on slabs in the DFT code, with no zero-point terms. A learned potential proposed the structures, r²SCAN+rVV10 converged them, and any other method is a single point on those. This sort missed our check against the temperatures at which chlorosilanes begin to exchange Cl for F on fluoride powders, which tests only an order. Over 14 cases, the path's highest point over the free reagent in r²SCAN+rVV10 put 16 of 22 like pairs (73%) in the measured order, where the mark was 75% and chance gives 50%. No other reagent or sort of surface was tested. Si(CH₃)₄, which doesn't react, lay above SiCl₄ on 5 of the 5 fluorides that have both values, where the mark was 5 of 6. No single step's measured barrier was found. RPBE has no dispersion term, so can put a state that dispersion binds, as it does a large adsorbed molecule, far too high. The methods' agreement is therefore also counted without it. A search with twice the effort and another seed led DFT to a highest saddle or a product over 0.1 eV lower in 8 of 28 repeated cases (by up to 1.19 eV), and to another sort of outcome in 3. On bare oxides alone, it found a lower one in 4 of 7. "], "members": [{"member": "Al(CH₃)₃", "note": "F* + Al(CH₃)₃ → CH₃* + AlF(CH₃)₂. The gas is bound as an adduct, by its Al to the surface's F. It's on the prepared surface, which can rebuild to a lower form. Its own record lists a doubt.", "r²SCAN+rVV10": -1.64, "HSE06-D3(BJ)": -1.6, "rev-vdW-DF2": -1.48, "RPBE": -0.87}, {"member": "AlCl(CH₃)₂", "note": "F* + AlCl(CH₃)₂ → CH₃* + AlFCl(CH₃). The gas is bound as an adduct, by its Al to the surface's F. It's on the prepared surface, which can rebuild to a lower form. Its own record lists a doubt.", "r²SCAN+rVV10": -2.04, "HSE06-D3(BJ)": -1.95, "rev-vdW-DF2": -1.69, "RPBE": -0.59}, {"member": "AlF(CH₃)₂", "note": "F* + AlF(CH₃)₂ → CH₃* + AlF₂(CH₃). The gas is bound as an adduct, by its Al to the surface's F. It's on the prepared surface, which can rebuild to a lower form. Its own record lists a doubt.", "r²SCAN+rVV10": -1.85, "HSE06-D3(BJ)": -1.69, "rev-vdW-DF2": -1.44, "RPBE": -0.49}], "agreement": {"margin": 0.03, "all methods but RPBE": {"on_each_member's_sign": {"agree": 3, "disagree": 0}, "on_each_pair's_order": {"agree": 2, "disagree": 1}}, "all methods": {"on_each_member's_sign": {"agree": 3, "disagree": 0}, "on_each_pair's_order": {"agree": 1, "disagree": 2}}, "HSE06-D3(BJ) against r²SCAN+rVV10": {"on_each_member's_sign": {"agree": 3, "disagree": 0}, "on_each_pair's_order": {"agree": 3, "disagree": 0}, "mean_difference": 0.0967, "mean_absolute_difference_as_percent_of_the_mean_size": 5.2, "mean_absolute_difference_in_changes_between_members_as_percent_of_their_mean_size": 30.0}, "rev-vdW-DF2 against r²SCAN+rVV10": {"on_each_member's_sign": {"agree": 3, "disagree": 0}, "on_each_pair's_order": {"agree": 2, "disagree": 1}, "mean_difference": 0.307, "mean_absolute_difference_as_percent_of_the_mean_size": 16.6, "mean_absolute_difference_in_changes_between_members_as_percent_of_their_mean_size": 62.5}, "RPBE against r²SCAN+rVV10": {"on_each_member's_sign": {"agree": 3, "disagree": 0}, "on_each_pair's_order": {"agree": 1, "disagree": 2}, "mean_difference": 1.19, "mean_absolute_difference_as_percent_of_the_mean_size": 64.7, "mean_absolute_difference_in_changes_between_members_as_percent_of_their_mean_size": 170.0}}}, {"quantity": "the reaction energy, in eV", "methods_and_checks": ["A model of a step in thermal atomic layer etching. Materials and reagents are varied systematically, so this pair needn't be a known or workable etch. A star marks what is bound to the surface. Each gas is the one written molecule, though some would condense or form dimers, as those of Al and Ga do strongly. Plane-wave PAW DFT on slabs in the DFT code, with no zero-point terms. A learned potential proposed the structures, r²SCAN+rVV10 converged them, and any other method is a single point on those. This sort missed our check against the temperatures at which chlorosilanes begin to exchange Cl for F on fluoride powders, which tests only an order. Over 14 cases, the path's highest point over the free reagent in r²SCAN+rVV10 put 16 of 22 like pairs (73%) in the measured order, where the mark was 75% and chance gives 50%. No other reagent or sort of surface was tested. Si(CH₃)₄, which doesn't react, lay above SiCl₄ on 5 of the 5 fluorides that have both values, where the mark was 5 of 6. No single step's measured barrier was found. RPBE has no dispersion term, so can put a state that dispersion binds, as it does a large adsorbed molecule, far too high. The methods' agreement is therefore also counted without it. A search with twice the effort and another seed led DFT to a highest saddle or a product over 0.1 eV lower in 8 of 28 repeated cases (by up to 1.19 eV), and to another sort of outcome in 3. On bare oxides alone, it found a lower one in 4 of 7. "], "members": [{"member": "Al(CH₃)₃", "note": "F* + Al(CH₃)₃ → CH₃* + AlF(CH₃)₂. It's on the prepared surface, which can rebuild to a lower form. The surface after is in the lowest form that was found with the ligand on that atom, and not the path's own. In that form the metal atom has moved by 4.5 Å, and the value includes that. In that form, 1 of the surface's own O has changed site. That state's energy includes this, on which the methods can differ much. Its own record lists a doubt.", "r²SCAN+rVV10": -0.88, "rev-vdW-DF2": -0.97, "RPBE": -0.94, "HSE06-D3(BJ)": -0.8}, {"member": "AlCl(CH₃)₂", "note": "F* + AlCl(CH₃)₂ → CH₃* + AlFCl(CH₃). It's on the prepared surface, which can rebuild to a lower form. The surface after is in the lowest form that was found with the ligand on that atom, and not the path's own. In that form the metal atom has moved by 4.5 Å, and the value includes that. In that form, 1 of the surface's own O has changed site. That state's energy includes this, on which the methods can differ much. Its own record lists a doubt.", "r²SCAN+rVV10": -0.73, "rev-vdW-DF2": -0.8, "RPBE": -0.77, "HSE06-D3(BJ)": -0.64}, {"member": "AlF(CH₃)₂", "note": "F* + AlF(CH₃)₂ → CH₃* + AlF₂(CH₃). It's on the prepared surface, which can rebuild to a lower form. The surface after is in the lowest form that was found with the ligand on that atom, and not the path's own. In that form the metal atom has moved by 4.5 Å, and the value includes that. In that form, 1 of the surface's own O has changed site. That state's energy includes this, on which the methods can differ much. Its own record lists a doubt.", "r²SCAN+rVV10": -0.75, "rev-vdW-DF2": -0.82, "RPBE": -0.79, "HSE06-D3(BJ)": -0.67}], "agreement": {"margin": 0.03, "all methods but RPBE": {"on_each_member's_sign": {"agree": 3, "disagree": 0}, "on_each_pair's_order": {"agree": 2, "disagree": 0, "too_close_to_tell": 1}}, "all methods": {"on_each_member's_sign": {"agree": 3, "disagree": 0}, "on_each_pair's_order": {"agree": 2, "disagree": 0, "too_close_to_tell": 1}}, "rev-vdW-DF2 against r²SCAN+rVV10": {"on_each_member's_sign": {"agree": 3, "disagree": 0}, "on_each_pair's_order": {"agree": 2, "disagree": 0, "too_close_to_tell": 1}, "mean_difference": -0.0767, "mean_absolute_difference_as_percent_of_the_mean_size": 9.7, "mean_absolute_difference_in_changes_between_members_as_percent_of_their_mean_size": 13.3}, "HSE06-D3(BJ) against r²SCAN+rVV10": {"on_each_member's_sign": {"agree": 3, "disagree": 0}, "on_each_pair's_order": {"agree": 2, "disagree": 0, "too_close_to_tell": 1}, "mean_difference": 0.0833, "mean_absolute_difference_as_percent_of_the_mean_size": 10.6, "mean_absolute_difference_in_changes_between_members_as_percent_of_their_mean_size": 6.7}, "RPBE against r²SCAN+rVV10": {"on_each_member's_sign": {"agree": 3, "disagree": 0}, "on_each_pair's_order": {"agree": 2, "disagree": 0, "too_close_to_tell": 1}, "mean_difference": -0.0467, "mean_absolute_difference_as_percent_of_the_mean_size": 5.9, "mean_absolute_difference_in_changes_between_members_as_percent_of_their_mean_size": 13.3}}}]}